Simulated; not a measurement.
{"formula": "Rb2NaScF6", "space_group": "Fm-3m", "property": "effective masses", "method": {"name": "r²SCAN without spin–orbit coupling or phonons, as the bare bands' conductivity masses, averaged over each edge's carriers at 300 K", "program": "The DFT code and BoltzTraP2 26.3.1"}, "notes": ["The distance to the next band is the least at one k-point, among the states within 0.1 eV of the edge.", "The remaining notes are on the crystal's structure and ground state.", "The gap of a halide in r²SCAN is typically 25 to 35% too narrow, by our tests."], "caution": "Some of these results are doubtful; see the notes after them.", "values": {"electron_mass_mₑ": 19, "electron_density_of_states_mass_mₑ": 26, "effective_density_of_conduction_states_at_300_K_per_cm3": 3.3e+21, "conduction_bottom_at": "Γ", "distance_to_the_next_conduction_band_eV": 0.0, "hole_mass_mₑ": 5.8, "hole_density_of_states_mass_mₑ": 19, "effective_density_of_valence_states_at_300_K_per_cm3": 2e+21, "valence_top_at": "Γ", "distance_to_the_next_valence_band_eV": 0.0}, "structure": {"cell": {"a": 8.571}, "sites": [["Rb", "8c", 0.25, 0.25, 0.25], ["Na", "4a", 0, 0, 0], ["Sc", "4b", 0.5, 0.5, 0.5], ["F", "24e", 0.2647, 0, 0]], "relaxed_in": "r²SCAN", "starting_structure": "a calculated one from the Materials Project"}, "ground_state": {"method": "r²SCAN", "program": "dft", "energy_above_hull_meV_per_atom": 0, "magnetic_order": "none"}, "notes_on_the_results": {"notes": ["Three bands meet at the conduction bottom, to within 5 meV.", "Three bands meet at the valence top, to within 5 meV."], "on_the_method": {"known_error": "We have no test on bands as narrow as its electrons' and holes', whose masses depend strongly on the functional, and whose real carriers often hop as small polarons."}}, "run_times": {"this_property": ["r²SCAN single point with band energies, 3 runs (10 atoms, 4×4×4 k-mesh): from 6 s (bands at 20 k-points) to 12 s (bands at 106 k-points) on 4 vCPUs, summing to 28 s.", "r²SCAN single point with band energies, 2 runs (10 atoms, 4×4×4 k-mesh, bands at 320 k-points): 7 to 9 s each on 16 vCPUs.", "BoltzTraP2, band interpolation and Boltzmann transport (10 atoms, 13 bands, 128 irreducible k-points): 10 s on 4 vCPUs (Intel Xeon).", "Together these used 6.8 vCPU-minutes."]}}